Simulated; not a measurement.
{"formula": "Ba3Si2As4", "space_group": "C2/c", "property": "Seebeck coefficient against doping and temperature", "of": {"carriers": "holes"}, "method": {"name": "Boltzmann equation at a constant relaxation time, on HSE06's bands with spin–orbit coupling, as our own script fitted them to its levels and r²SCAN's", "program": "The DFT code and BoltzTraP2 26.3.1", "known_error": "In our only tests with gaps over 1 eV in r²SCAN, on three oxides and TiCoSb, whose gaps reach 2.2 eV, it fell short of all 14 measured coefficients, typically by a third. Our checks add no k-points between the lines that a note describes, so a value can occasionally be off by several times what they show, above all where many bands cross near an edge, as in a supercell."}, "notes": ["Each mass is that of one parabolic band with as many holes and the same conductivity or Seebeck coefficient.", "The values without an axis are for grains of all orientations side by side. In so low a symmetry the axes are the conductivity's principal ones, which are found anew at each doping and temperature.", "While one sign of carrier conducts, the coefficient depends on how the relaxation time changes with energy, and not on its length. The second set of values has scattering in proportion to the density of states, which in doped crystals missed measurements by more, nearly always falling short, and sometimes had the wrong sign.", "The highest power factor is sought among the dopings of 10¹⁷ to 10²¹ per cm³ that give the coefficient the carriers' own sign, and leave the Fermi level within 0.5 eV of the gap.", "Doping only moves the Fermi level in the static crystal's bands, which is crude at 10²¹ per cm³. Phonon drag and polarons are left out, and whether the crystal can be so doped or so heated isn't calculated."], "caution": "Some of these results are doubtful; see the notes after them.", "values": {"net_doping_per_cm3": [1e+18, 1e+19, 1e+20, 1e+21], "seebeck_coefficient_microvolt_per_K": {"300 K": [630, 433, 240, 75], "600 K": [708, 510, 313, 124], "900 K": [727, 550, 352, 158]}, "seebeck_coefficient_with_scattering_by_density_of_states_microvolt_per_K": {"300 K": [570, 372, 184, 43], "600 K": [659, 461, 265, 88], "900 K": [546, 507, 312, 123]}, "seebeck_coefficient_by_axis_microvolt_per_K": {"best conducting": {"300 K": [617, 420, 226, 87], "600 K": [694, 496, 302, 143], "900 K": [758, 566, 368, 173]}, "second": {"300 K": [662, 464, 273, 70], "600 K": [733, 534, 334, 106], "900 K": [712, 537, 338, 142]}, "third": {"300 K": [622, 424, 228, 61], "600 K": [696, 498, 301, 117], "900 K": [698, 541, 344, 153]}}, "conductivity_over_relaxation_time_1e18_per_ohm_m_s": {"300 K": [0.02, 0.2, 2.0, 16], "600 K": [0.016, 0.16, 1.5, 13], "900 K": [0.013, 0.12, 1.2, 11]}, "conductivity_over_relaxation_time_by_axis_1e18_per_ohm_m_s": {"best conducting": {"300 K": [0.028, 0.28, 2.7, 19], "600 K": [0.019, 0.19, 1.9, 16], "900 K": [0.015, 0.15, 1.5, 14]}, "second": {"300 K": [0.016, 0.16, 1.6, 17], "600 K": [0.016, 0.16, 1.6, 13], "900 K": [0.013, 0.13, 1.3, 11]}, "third": {"300 K": [0.016, 0.16, 1.6, 10], "600 K": [0.011, 0.11, 1.1, 8.6], "900 K": [0.0089, 0.086, 0.84, 7.1]}}, "undoped_seebeck_coefficient_microvolt_per_K": {"600 K": -701, "900 K": -529}, "undoped_seebeck_coefficient_with_scattering_by_density_of_states_microvolt_per_K": {"600 K": -1091, "900 K": -731}, "undoped_seebeck_coefficient_by_axis_microvolt_per_K": {"best conducting": {"600 K": -937, "900 K": -674}, "second": {"600 K": -732, "900 K": -570}, "third": {"600 K": 158, "900 K": -49}}, "undoped_conductivity_over_relaxation_time_1e18_per_ohm_m_s": {"600 K": 2.6e-05, "900 K": 0.0034}, "undoped_conductivity_over_relaxation_time_by_axis_1e18_per_ohm_m_s": {"best conducting": {"600 K": 3.5e-05, "900 K": 0.0044}, "second": {"600 K": 3.2e-05, "900 K": 0.0041}, "third": {"600 K": 1.1e-05, "900 K": 0.0017}}, "undoped_carriers_of_each_sign_per_cm3": {"600 K": 330000000000000.0, "900 K": 5e+16}, "fermi_level_below_the_valence_band_top_eV": {"300 K": [-0.12, -0.06, 0.0, 0.11], "600 K": [-0.31, -0.19, -0.07, 0.08], "900 K": [-0.52, -0.34, -0.16, 0.05]}, "conductivity_mass_in_electron_masses": {"300 K": [1.4, 1.4, 1.4, 1.8], "600 K": [1.8, 1.8, 1.8, 2.2], "900 K": [2.3, 2.3, 2.3, 2.7]}, "seebeck_mass_in_electron_masses": {"300 K": [2.9, 2.9, 2.9, 2.6], "600 K": [2.6, 2.6, 2.6, 2.4], "900 K": [2.4, 2.4, 2.4, 2.2]}, "highest_power_factor_over_relaxation_time_1e10_W_per_m_K2_s": {"300 K": 14, "600 K": 23, "900 K": 27}, "doping_at_that_power_factor_per_cm3": {"300 K": 3e+20, "600 K": 5e+20, "900 K": 7e+20}, "seebeck_coefficient_at_that_power_factor_microvolt_per_K": {"300 K": 154, "600 K": 179, "900 K": 187}, "gap_of_these_bands_eV": 1.32}, "structure": {"cell": {"a": 9.566, "b": 17.481, "c": 7.718, "beta": 122.58}, "sites": [["Ba", "4e", 0, 0.0565, 0.25], ["Ba", "4e", 0, 0.5659, 0.25], ["Ba", "4e", 0, 0.8097, 0.25], ["Si", "8f", 0.148, 0.3186, 0.3435], ["As", "8f", 0.2394, 0.4276, 0.2545], ["As", "8f", 0.2455, 0.198, 0.2945]], "relaxed_in": "r²SCAN+rVV10", "starting_structure": "a measured one from the Crystallography Open Database"}, "ground_state": {"method": "r²SCAN+rVV10", "program": "dft", "energy_above_hull_meV_per_atom": 0, "magnetic_order": "none"}, "notes_on_the_results": {"notes": ["The bands are r²SCAN's, corrected by a fit to HSE06's own levels at 34 k-points. Near the edges the fit misses a point that is left out of it by about 5 meV, on average.", "The bands have a gap of 1.32 eV, against a gap of 1.02 eV in r²SCAN with spin–orbit coupling.", "Within 0.3 eV of their top, the valence bands have maxima at a point near k = (0.33, 0, −0.45) (2 valleys), at Γ (one valley, 0.06 eV lower), at a point near k = (0.22, 0.02, −0.05) (2 valleys, 0.17 eV lower), at a point near k = (0.23, 0, 0.33) (2 valleys, 0.17 eV lower) and further off at other points. Here k is in the reciprocal axes of the conventional cell. Valleys with a barrier of under 15 meV between them count as one. Where two bands cross, the interpolation can make the crossing look like a valley.", "The sums count the calculated bands' states within 1.2 eV of the band edges, with BoltzTraP2's limit on the Fermi function's argument (fd._FD_XMAX) set to 60. For the second set, our script finds the mean squared velocity at each energy in bins of 0.005 meV, on up to eight randomly shifted k-meshes.", "BoltzTraP2 interpolated the bands from 652 k-points that symmetry leaves distinct, and misses further points near the edges by about 2 meV. The crystal's lattice planes lie up to 8.7 Å apart, so each k-point near a band edge was put on a line of 16 across the zone, at right angles to those planes. As a check, the sums were repeated with lines of half as many, and with a Fourier series that is smoother from one line to the next, each time with other random shifts. That changes the given tables of Seebeck coefficients and conductivities by 1% or less, with a coefficient's size taken as at least 86 μV/K and at most 500.", "The undoped crystal's own electrons and holes change the coefficient by 10 μV/K or more up to 10¹⁸ per cm³ at 900 K, and the second set's often at heavier doping and lower temperature too. Those values hang on the gap, and on giving electrons and holes the same relaxation time.", "The undoped values hang on the gap, and the coefficient above all on the assumption that electrons and holes have the same relaxation time. At 600 and 900 K they hold only for a perfect crystal, since a real one's defects can outnumber so few carriers. At 300 K so few carriers cross the gap that they aren't given.", "The remaining notes are on the crystal's structure and ground state.", "At its size, the gap in r²SCAN+rVV10 is typically 20 to 40% too narrow, by our tests, and can be under half the real one."]}, "run_times": {"this_property": ["r²SCAN single point (18 atoms, 3×3×3 k-mesh): 14 s on 4 vCPUs (AMD EPYC).", "r²SCAN single point (18 atoms, 80 k-points): 10 s on 16 vCPUs (AMD EPYC).", "r²SCAN single point with band energies, 4 runs (18 atoms, 3×3×3 k-mesh): from 8 s (bands at 15 k-points) to 19 s (bands at 71 k-points) on 16 vCPUs (AMD EPYC), summing to 46 s.", "r²SCAN+SOC single point with band energies, 8 runs (18 atoms, 3×3×3 k-mesh): from 13 s (bands at 4 k-points) to 68 s (bands at 49 k-points) on 16 vCPUs (AMD EPYC), summing to 6.2 min.", "Gaussian-process model of a hybrid's correction to the bands, 3 runs: 1 to 3 s each on 4 vCPUs (Intel Xeon), summing to 6 s.", "HSE06+SOC single point with band energies, 3 runs (18 atoms, 6 k-points, light settings): from 93 s (bands at 9 k-points) to 2.1 min (bands at 12 k-points) on 32 vCPUs (AMD EPYC), summing to 5.2 min.", "r²SCAN+SOC single point with band energies, 5 runs (18 atoms, 3×3×3 k-mesh): from 88 s to 4.0 min (both of those: bands at 76 k-points) on 16 vCPUs (Intel Xeon), summing to 13 min.", "BoltzTraP2, band interpolation and Boltzmann transport, 3 runs (18 atoms): from 14 s (15 bands, 508 irreducible k-points) to 16 s (16 bands, 652 irreducible k-points) on 4 vCPUs (AMD EPYC), summing to 44 s.", "BoltzTraP2, band interpolation and search for valleys (18 atoms, 16 bands, 279 irreducible k-points): 4 s on 4 vCPUs (AMD EPYC).", "Together these used 8.2 vCPU-hours."]}}